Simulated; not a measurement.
{"formula": "FeSe2", "space_group": "Pnnm", "property": "the thermal expansion, the Grüneisen parameter, and the volume and bulk modulus when warm", "method": {"name": "quasi-harmonic phonons, starting from the crystal as relaxed in r²SCAN", "program": "The DFT code; the learned potential PET-OMAD; the learned potential PET-MAD; the learned potential PET-OMat", "settings": {"functional": "PBEsol", "axes": false}, "run_in": "PBEsol", "by_quantity": ["bulk modulus: PBEsol, Reuss's bound at 300 K, on the crystal relaxed again in that", "Grüneisen parameter: PBEsol, quasi-harmonic to first order, at 300 K, on the crystal relaxed again in that", "heat capacity: PBEsol, quasi-harmonic to first order, at constant pressure, with the electrons' part, if any, at 300 K, on the crystal relaxed again in that", "linear thermal expansion: PBEsol, quasi-harmonic to first order, at 300 K, on the crystal relaxed again in that; a mean over directions", "mean linear thermal expansion: PBEsol, quasi-harmonic to first order, on the crystal relaxed again in that; a mean over directions"], "in_general": "Phonons at a few wavevectors are calculated with the crystal pulled and pushed, after relaxing it in the chosen functional. Grüneisen's relation gives the expansion, at the volume of 0 K. Further anharmonicity and magnetic disorder are left out. For 50 simple crystals at 300 K, PBEsol and r²SCAN were typically 5–10% off measurement, and one time in ten a quarter off (Adachi, 2009; Corruccini and Gniewek, 1961; others). The DFT code gives the forces and stresses. Our own scripts take the compliance and the phonons by finite differences, and sum over the modes. Learned potentials, on structures that they relaxed, usually guide the choice of wavevectors and swelling.", "caveats": ["Learned potentials only chose its wavevectors and screened its stability.", "This first-order formula was chosen here over the full quasi-harmonic one because it matched measured expansions better, and this crystal may have been among those compared."]}, "caution": "Some of these results are doubtful; see the notes after them.", "values": {"mean_linear_thermal_expansion_at_300_K_by_PBEsol_in_10⁻⁶/K": 8.7, "mean_linear_thermal_expansion_from_300_to_1000_K_by_PBEsol_in_10⁻⁶/K": 9.4, "mean_Grüneisen_parameter_at_300_K_by_PBEsol": 1.51, "thermal_pressure_coefficient_at_300_K_by_PBEsol_in_MPa/K": 3.53, "Reuss_bulk_modulus_at_300_K_by_PBEsol_in_GPa": "133.1 (and 138.5 at 0 K without vibrations)", "heat_capacity_at_constant_pressure_at_300_K_by_PBEsol_in_J/(K·mol_of_atoms)": 22.8, "volume_at_300_K_with_vibrations_by_PBEsol_in_Å³_per_atom": "16.03 (and 15.88 without them)", "mean_linear_thermal_expansion_at_300_K_in_the_full_quasi-harmonic_approximation_by_PBEsol_in_10⁻⁶/K": 9.0, "share_of_the_positive_part_of_the_expansion_at_300_K_that_modes_with_a_negative_Grüneisen_parameter_cancel_by_PBEsol_in_%": 0}, "structure": {"cell": {"a": 4.783, "b": 5.759, "c": 3.583}, "sites": [["Fe", "2a", 0, 0, 0], ["Se", "4g", 0.2134, 0.3697, 0]], "relaxed_in": "r²SCAN", "starting_structure": "a measured one from the Crystallography Open Database"}, "notes_on_the_results": {"notes": ["Thermal expansion, quasi-harmonic to first order, in the DFT code with PBEsol, after relaxing the crystal again in that method, to 15.88 Å³ per atom. The calculation is without spin, as the crystal had no moments in r²SCAN. The phonons are frozen waves at 4 special wavevectors, in supercells of up to 12 atoms, with the crystal pulled and pushed by up to 0.8%. The wavevectors were chosen by the learned potentials PET-OMAD and PET-MAD, which give 9.7 and 8.6 × 10⁻⁶/K for the mean coefficient, on structures that the potentials relaxed and DFT didn't. In our tests such a set typically missed a denser one's mean coefficient by 1%, and one time in ten by 4%.", "At 300 K the mean linear coefficient is 8.7 × 10⁻⁶/K. The mean coefficient is 4.2 at 100 K, 7.6 at 200 K, 9.1 at 400 K, 9.3 at 500 K, 9.5 at 700 K, 9.6 at 1000 K and 9.7 at 1300 K, and averages 9.4 from 300 to 1000 K. The modes and the stiffness are kept as at 0 K, so a real crystal's coefficient usually rises further when hot.", "At 300 K the coefficient is the mean Grüneisen parameter, 1.51, times the heat capacity, 2.34 J/(K cm³), over three times the bulk modulus, 135.7 GPa by Reuss's bound, all at the volume that zero-point motion gives at 0 K. The first two multiply to the thermal pressure coefficient, by which the pressure rises at fixed volume: 3.53 MPa/K. The full quasi-harmonic approximation, which lets the crystal soften as it swells and here, as a simplification, takes each frequency as a straight line in the strain, gives 9.0 × 10⁻⁶/K, and in insulators tends to overshoot.", "The lowest third of the modes, at 148 cm⁻¹ on average and with 84% of their kinetic energy on Se, have a Grüneisen parameter of 1.11, and add 2.3 × 10⁻⁶/K to the mean coefficient. For the middle third (221 cm⁻¹, 94% on Se) those are 1.63 and 3.1, and for the highest (305 cm⁻¹, 79% on Fe) 1.84 and 3.3. In our test, a finer set of wavevectors typically moved such a parameter by under 0.1, but by up to 0.4, and a frequency by up to 6%. No mode at these wavevectors has a negative Grüneisen parameter.", "Zero-point motion changes the static crystal's volume by +0.50%, and warming to 300 K by a further +0.48%, which makes 16.03 Å³ per atom. That takes the bulk modulus from the static crystal's 138.5 GPa to 133.1. The heat capacity at 300 K is 22.5 J/(K·mol of atoms) at constant volume, and 22.8 at constant pressure.", "The calculated modes' frequencies follow, in cm⁻¹ at the volume of 0 K, with each one's Grüneisen parameter under an even pressure in brackets. At q = (0, 1/2, 0), which stands for 25.0% of the zone: 2 × 91 (0.70), 2 × 108 (1.46), 2 × 175 (1.89), 2 × 200 (1.25), 2 × 211 (1.26), 2 × 240 (1.68), 2 × 288 (1.72), 2 × 305 (1.87), 2 × 343 (1.79). At q = (1/2, 1/2, 0), which stands for 25.0% of the zone: 2 × 118 (0.64), 2 × 146 (0.98), 2 × 147 (1.24), 2 × 183 (1.60), 2 × 202 (2.22), 2 × 252 (1.73), 2 × 300 (1.78), 2 × 307 (1.81), 2 × 335 (1.47). At q = (0, 1/2, 1/2), which stands for 25.0% of the zone: 2 × 137 (0.93), 2 × 185 (0.88), 2 × 193 (1.91), 2 × 209 (1.47), 2 × 224 (1.52), 2 × 237 (1.63), 2 × 281 (1.72), 2 × 300 (2.32), 2 × 314 (1.73). At q = (1/2, 1/2, 1/2), which stands for 25.0% of the zone: 2 × 152 (0.83), 2 × 154 (1.09), 2 × 180 (1.08), 2 × 193 (1.47), 2 × 235 (1.73), 2 × 257 (1.66), 2 × 278 (1.91), 2 × 297 (2.18), 2 × 310 (1.72). Here q is in the reciprocal axes of the conventional cell.", "In DFT the crystal is stable at the wavevectors that were calculated, near the volume that zero-point motion gives it, and hasn't been tested elsewhere. It is stable throughout the zone in the learned potentials PET-OMAD, PET-MAD and PET-OMat, on structures that the potentials relaxed and DFT didn't. Left out are defects, melting and other changes of phase, and any anharmonicity beyond the modes' shift with strain."], "on_the_method": {"caveats": ["The wavevectors were chosen by the learned potentials PET-OMAD and PET-MAD, which give 9.7 and 8.6 × 10⁻⁶/K for the mean coefficient, on structures that the potentials relaxed and DFT didn't. In our tests such a set typically missed a denser one's mean coefficient by 1%, and one time in ten by 4%.", "For the middle third (221 cm⁻¹, 94% on Se) those are 1.63 and 3.1, and for the highest (305 cm⁻¹, 79% on Fe) 1.84 and 3.3. In our test, a finer set of wavevectors typically moved such a parameter by under 0.1, but by up to 0.4, and a frequency by up to 6%."]}}, "run_times": {"this_calculation": ["PBEsol single point, 17 runs (6 atoms): from 2 s (90 k-points) to 14 s (480 k-points) on 4 vCPUs, summing to 2.4 min.", "PBEsol single point, 26 runs (12 atoms): from 10 s (280 k-points) to 33 s (288 k-points) on 16 vCPUs, summing to 7.7 min.", "PBEsol relaxation (6 atoms, 200 k-points, 6 steps): 16 s on 4 vCPUs (AMD EPYC).", "The learned potential PET-OMAD, relaxation, and quasi-harmonic phonons in supercells (6-atom unit cell): 51 s on 4 vCPUs (AMD EPYC).", "The learned potential PET-MAD, relaxation, and quasi-harmonic phonons in supercells (6-atom unit cell): 60 s on 4 vCPUs (AMD EPYC).", "The learned potential PET-OMat, relaxation, and quasi-harmonic phonons in supercells (6-atom unit cell): 50 s on 4 vCPUs (AMD EPYC).", "Together these used 2.4 vCPU-hours."]}}